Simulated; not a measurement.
{"formula": "CsSbF6", "space_group": "R-3", "property": "point defect", "of": {"defect": "F vacancy"}, "method": {"name": "HSE06 supercell at one k-point, with the atoms held where r²SCAN left them after a search in PBEsol, and corrected for its size", "program": "VASP 6.6.1, with our DFT code for the band gap and the permittivities, and pydefect 0.10.1 for the correction", "known_error": "Seven anion vacancies' levels were 0.5 eV from measured ones on average."}, "notes": ["Charges from +1 to −1 were calculated, in a supercell of 48 atoms whose images lie 9.5 Å apart. There, at one mean-value k-point, away from Γ, VASP relaxed five defect structures with PBEsol, and then, with r²SCAN, the best at each charge that the defect held. A relaxation stops, often at its first step in the second functional, once it is predicted to gain under 4 meV more in the first or 8 meV in the second, and that gain is counted. One that runs out of steps may have up to 50 meV left. The size correction (after Kumagai and Oba) uses a static permittivity of 4.6 to 4.8 by axis.", "VASP then ran HSE06 on three of the defect's structures and on the perfect cell, with the atoms held. Those are the states that were stable in r²SCAN or might become so, and the hybrid hasn't tested any other charge. The valence-band top is the perfect cell's highest level, moved by r²SCAN's step from its k-point to the true top, and the gap of 7.9 eV is HSE06's by our DFT code. These values leave out spin–orbit coupling, which hardly changes the ground state's gap.", "The remaining notes are on the crystal's structure and ground state.", "The gap of a halide in r²SCAN is typically 25 to 35% too narrow, by our tests."], "caution": "Some of these results are doubtful; see the notes after them.", "values": {"host_band_gap_eV": 7.85, "stable_charges": [1, 0, -1], "transition_levels": [{"charges": "+1/0", "above_valence_band_eV": 4.45, "below_conduction_band_eV": 3.4}, {"charges": "0/-1", "above_valence_band_eV": 5.83, "below_conduction_band_eV": 2.02}]}, "structure": {"cell": {"a": 7.867, "c": 8.088}, "sites": [["Cs", "3a", 0, 0, 0], ["Sb", "3b", 0, 0, 0.5], ["F", "18f", 0.051, 0.2156, 0.6376]], "relaxed_in": "r²SCAN", "starting_structure": "a measured one from the Crystallography Open Database"}, "ground_state": {"method": "r²SCAN", "program": "our DFT code", "energy_above_hull_meV_per_atom": 0, "magnetic_order": "none"}, "notes_on_the_results": {"notes": ["As the Fermi level rises through the gap, the defect's charge goes from +1 to 0, then −1. (+1/0) lies 4.45 eV above the valence-band top and 3.40 eV below the conduction-band bottom. (0/−1) lies 5.83 eV above the valence-band top and 2.02 eV below the conduction-band bottom.", "Counting from the valence-band top, the study from r²SCAN's energies, in the same gap, has (+1/0) at 4.36 eV; (0/−1) at 5.83 eV.", "At a charge of +1, its nearest Sb (at first 1.90 Å away) moves about 0.3 Å outwards. At a charge of 0, with one unpaired electron and 40% of the atoms' spin on one Sb, its nearest Sb (at first 1.90 Å away) moves about 0.1 Å inwards. At a charge of −1, its nearest Sb (at first 1.90 Å away) moves about 0.35 Å inwards.", "At a charge of −1, HSE06 leaves a force of 0.7 eV/Å, net of any in the perfect cell, on an atom, so that state might gain up to some tenths of an eV by relaxing.", "HSE06 often makes so wide a gap too narrow, by a few tenths of an eV or, in the widest, by over 2 eV, so levels may lie further from one edge or both than is given, and one just inside the true gap may be missed."]}, "run_times": {"this_property": ["Our DFT code, r²SCAN single point (8 atoms, 81 k-points): 8 s on 4 vCPUs (Intel Xeon).", "Our DFT code, HSE06 single point with band energies (8 atoms, 54 k-points, bands at 1 k-point): 19 s on 16 vCPUs (AMD EPYC).", "Our DFT code, r²SCAN single point with band energies (8 atoms, 128 k-points, bands at 4 k-points): 13 s on 4 vCPUs (Intel Xeon).", "Our DFT code, r²SCAN DFPT Γ-point phonons, permittivity and Born charges with their ground state (8 atoms, 81 k-points, further k-points of its own for the field's response): 20 s on 16 vCPUs (AMD EPYC).", "pydefect, finite-size charge corrections, 6 runs: 2 to 3 s each on 4 vCPUs, summing to 13 s.", "Its runs, timed or not, include those on the perfect crystal, and the semilocal search for the defect's structures."]}}